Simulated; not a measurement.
{"formula": "PbMn2SnO8", "space_group": "Cmmm", "property": "effective masses", "method": {"name": "r²SCAN+U without spin–orbit coupling or phonons, as the bare bands' conductivity masses, averaged over each edge's carriers at 300 K", "program": "The DFT code and BoltzTraP2 26.3.1", "known_error": "We have no test on magnets, whose masses depend strongly on the functional and the U."}, "notes": ["A carrier's mass is the harmonic mean over directions.", "The distance to the next band is the least at one k-point, among the states within 0.1 eV of the edge.", "The masses are averaged over magnetic domains.", "The moments are held in their order, which a real crystal may have lost at 300 K. Another order, even of nearly the same energy, can halve or double a heavy mass.", "These masses can depend strongly on the U, and with the same U two codes differed by a quarter in one of our tests. Real carriers in such a crystal may hop as small polarons, which are left out.", "The remaining notes are on the crystal's structure and ground state.", "In our tests on oxides, the gap in r²SCAN with a U missed measured ones by 0.5 eV on average, and was about as often too wide as too narrow.", "r²SCAN+U can choose the wrong magnetic order, or give one to a crystal that really has none."], "caution": "Some of these results are doubtful; see the notes after them.", "values": {"electron_mass_mₑ": 0.4, "electron_masses_by_direction_mₑ": {"along a": 0.29, "along b": 0.44, "along c": 0.56}, "electron_density_of_states_mass_mₑ": 0.4, "effective_density_of_conduction_states_at_300_K_per_cm3": 6.4e+18, "distance_to_the_next_conduction_band_of_its_spin_eV": 0.6, "hole_mass_mₑ": 1.9, "hole_masses_by_direction_mₑ": {"along b": 1.8, "along c": 2.0, "along a": 2.0}, "hole_density_of_states_mass_mₑ": 1.8, "effective_density_of_valence_states_at_300_K_per_cm3": 6.3e+19, "distance_to_the_next_valence_band_of_its_spin_eV": 0.24}, "structure": {"cell": {"a": 6.503, "b": 6.615, "c": 6.215}, "sites": [["Pb", "2a", 0, 0, 0], ["Mn", "4l", 0, 0.5, 0.2541], ["Sn", "2d", 0, 0, 0.5], ["O", "4i", 0, 0.3263, 0], ["O", "4j", 0, 0.3183, 0.5], ["O", "8o", 0.2103, 0, 0.2603]], "relaxed_in": "r²SCAN+U (U = 1.7 eV on Mn)", "starting_structure": "a calculated one from the Open Quantum Materials Database"}, "ground_state": {"method": "r²SCAN+U", "program": "dft", "energy_above_hull_meV_per_atom": 97, "magnetic_order": "antiferromagnetic"}, "notes_on_the_results": {"notes": ["The gap of these bands, 0.74 eV, is well under HSE06's, 1.83, but HSE06 can overstate the gaps of such compounds, so either may be the nearer.", "The magnetic cell is twice as large as the crystal's primitive cell. That folds the bands, so the next band can be the same one, brought from another wavevector."]}, "run_times": {"this_property": ["r²SCAN+U single point with band energies, 6 runs (24 atoms, 320 k-points, spin-polarised): from 51 s (bands at 66 k-points) to 2.0 min (bands at 320 k-points) on 16 vCPUs, summing to 8.4 min.", "BoltzTraP2, band interpolation and Boltzmann transport (24 atoms, 10 bands, 591 irreducible k-points): 30 s on 4 vCPUs (Intel Xeon).", "Together these used 2.3 vCPU-hours."]}}